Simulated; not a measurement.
{"formula": "KEu(SeO3)2", "space_group": "C2/c", "property": "relaxed structure and formation energy", "method": {"name": "r²SCAN", "program": "dft", "known_error": "On oxides and halides in our tests, it missed measured formation enthalpies by 0.07 eV per atom and volumes by 1% on average. Its competing phases and elements may have used any of our builds. Put on one zero, their energies agreed within 0.13 meV per atom in nine of ten, but about one magnetic run in fifty ended in another state."}, "notes": ["A learned potential took the relaxation's first steps, and DFT finished it. No distortion of lower symmetry was looked for, except any that an order of spins or orbitals brings, so the crystal may be unstable against one.", "The hull is built from a list of measured and predicted phases of these elements, in the same method. Most of those were relaxed by a learned potential and then loosely by DFT, which in a few left the potential's cell as it was.", "A label such as O1 counts that element's sites, in the structure's order.", "Our list of phases has no other structure of this formula, so none was compared.", "r²SCAN puts Eu's filled 4f levels too high, which narrows the gap of a compound of divalent Eu or closes it, and its volume can be 5% too small. It also binds trivalent Eu too weakly, by about 0.6 eV for each Eu atom beyond its usual error, in our test against measurement.", "Beside the open 4f shell of trivalent Ce, Eu or Yb, the gap in r²SCAN usually opens at the 4f levels, and was 4 to 8 times too narrow in our tests on five oxides.", "r²SCAN can choose the wrong magnetic order, or give one to a crystal that really has none."], "caution": "Some of these results are doubtful; see the notes after them.", "structure": {"cell": {"a": 8.235, "b": 10.809, "c": 7.485, "beta": 102.61}, "sites": [["K", "4e", 0, 0.1617, 0.25], ["Eu", "4e", 0, 0.5683, 0.25], ["Se", "8f", 0.2056, 0.1236, 0.8258], ["O", "8f", 0.0852, 0.3852, 0.0679], ["O", "8f", 0.1874, 0.2664, 0.7316], ["O", "8f", 0.2175, 0.0267, 0.652]], "relaxed_in": "r²SCAN", "before_relaxation": {"source": "a guess, made by putting other elements into another crystal's structure, and relaxing or resizing it with learned potentials", "space_group": "C2/c", "cell": {"a": 8.166, "b": 10.781, "c": 7.605, "beta": 100.78}, "sites": [["K", "4e", 0, 0.1694, 0.25], ["Eu", "4e", 0, 0.5696, 0.25], ["Se", "8f", 0.2044, 0.121, 0.8436], ["O", "8f", 0.0837, 0.3863, 0.0647], ["O", "8f", 0.1856, 0.2602, 0.738], ["O", "8f", 0.2104, 0.0176, 0.6771]]}}, "values": {"formation_energy_eV_per_atom": -1.735, "energy_above_hull_meV_per_atom": 0, "cohesive_energy_eV_per_atom": 4.25, "band_gap_eV": 0.41, "gap_is_direct": false, "least_direct_gap_eV": 0.43, "density_g_per_cm3": 4.55, "volume_Å3_per_atom": 16.26, "magnetic_order": "ferromagnetic", "kind_of_order_is_decided_in_this_method": false, "net_moment_μB_per_formula_unit": 6.0, "dimensions_of_bonding": 3, "is_polar": false, "nearest_neighbours_Å": {"Se–O": 1.69, "Eu–O": 2.38, "K–O": 2.66}, "neighbours": {"K": "8 O (6 at 2.66 to 2.93 and 2 at 3.47 Å) [2 more O at 3.77 Å]", "Eu": "8 O (4 at 2.38, 2 at 2.50 and 2 at 2.59 Å) [EuO₈ square antiprism]", "Se": "3 O (2 at 1.69 and 1 at 1.74 Å) [SeO₃ trigonal pyramid]", "O1": "1 Se at 1.74 Å, 2 Eu at 2.38 and 2.59 Å and 1 K at 2.93 Å", "O2": "1 Se at 1.69 Å, 1 Eu at 2.38 Å and 1 K at 2.66 Å", "O3": "1 Se at 1.69 Å, 1 Eu at 2.50 Å and 2 K at 2.91 and 3.47 Å"}, "shortest_distances_of_other_pairs_Å": {"K–Se": 3.49}, "lowest_mixture_of_other_formulas": [{"formula": "Eu2(SeO3)3", "space_group": "P-1", "share_of_atoms": 0.7, "formation_energy_eV_per_atom": -1.774, "structure_is_by_analogy": true}, {"formula": "K2SeO3", "space_group": "P-3", "share_of_atoms": 0.3, "formation_energy_eV_per_atom": -1.605, "structure_is_by_analogy": true}], "energy_above_that_mixture_meV_per_atom": -12}, "notes_on_the_results": {"notes": ["Through its 8 O, Eu shares edges with 2 Eu and 2 Se, and corners with 4 Se. Through its 3 O, Se shares an edge with 1 Eu, and corners with 2 Eu. That count leaves out K.", "The formation energy is relative to bcc K, distorted bcc Eu (antiferromagnetic in r²SCAN), trigonal Se and O₂ molecules.", "Its Eu has a moment of about 6 μB, which marks it as trivalent, or nearly so. The real trivalent ion has no moment in its ground state, since its orbital moment, which is left out here, cancels its spin. r²SCAN also puts its one empty majority-spin 4f level at or just above the Fermi level, which closes any real gap or makes it far too narrow.", "The magnetic order is undecided, since the lowest states are too close to rank with confidence.", "The band gap is indirect, from the zone-boundary point k = (0, 1, 0) to the zone-boundary point k = (0.5, 0.5, 0). Both edges of the gap belong to the majority spin. The least direct gap within one spin lies at a point near k = (0, 0.33, 0). Here k is in the reciprocal axes of the conventional cell."]}, "run_times": {"relaxation_and_ground_state": ["The learned potential PET-OMat, first guess at the structure, which DFT may not use (20 atoms): 8 s on 4 vCPUs (AMD EPYC).", "r²SCAN single point (20 atoms, 30 k-points, spin-polarised): 39 s on 4 vCPUs (Intel Xeon).", "r²SCAN single point, 14 runs (spin-polarised): from 6 s (20 atoms, 64 k-points, light settings) to 41 s (40 atoms, 32 k-points, light settings) on 16 vCPUs, summing to 5.7 min.", "r²SCAN relaxation (20 atoms, 60 k-points, spin-polarised, 10 steps): 74 s on 16 vCPUs (Intel Xeon).", "r²SCAN single point with band energies, 2 runs (20 atoms, 144 k-points, spin-polarised): 46 s (bands at 54 k-points) and 65 s (bands at 126 k-points) on 16 vCPUs (Intel Xeon).", "Together these used 2.4 vCPU-hours."]}}